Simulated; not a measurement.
{"formula": "Ca2AuP", "space_group": "Fm-3m", "property": "elastic stiffness", "method": {"name": "r²SCAN, from the stresses under strains of about 1% with the atoms relaxed, at 0 K", "program": "dft", "known_error": "In our tests of r²SCAN on semiconductors and insulators without moments, the bulk modulus was typically 6% from the measured one (167 crystals), and the shear modulus 4%, mostly too high (57)."}, "notes": ["The constants are the independent ones, in Voigt's notation.", "The first three moduli are a polycrystal's, as Hill's means of Reuss's and Voigt's bounds, and they give the sound speeds and the Debye temperature. The hydrostatic bulk modulus is a single crystal's, in the limit of zero pressure. The minimum conductivity is Cahill's estimate of what vibrations alone would carry in the same solid fully disordered, at high temperature, and isn't the crystal's.", "An elastically stable crystal can still have unstable vibrations.", "The values leave out spin–orbit coupling.", "The remaining notes are on the crystal's structure and ground state.", "With spin–orbit coupling a gap in r²SCAN is usually too narrow, so it needn't be nearer the real one than the gap without."], "structure": {"cell": {"a": 7.125}, "sites": [["Ca", "8c", 0.25, 0.25, 0.25], ["Au", "4a", 0, 0, 0], ["P", "4b", 0.5, 0.5, 0.5]], "relaxed_in": "r²SCAN", "starting_structure": "a calculated one from the Alexandria database"}, "values": {"bulk_modulus_GPa": 59.1, "shear_modulus_GPa": 33.5, "young_modulus_GPa": 84.5, "poisson_ratio": 0.26, "elastically_stable": true, "elastic_constants_GPa": {"C11": 136, "C12": 20.8, "C44": 22.9}, "density_g_per_cm3": 5.66, "hydrostatic_bulk_modulus_GPa": 59.1, "bulk_modulus_bounds_GPa": [59.1, 59.1], "shear_modulus_bounds_GPa": [30.2, 36.7], "universal_anisotropy_index": 1.1, "bulk_over_shear_modulus": 1.77, "young_moduli_along_x_y_z_GPa": [130, 130, 130], "linear_compressibilities_along_x_y_z_per_TPa": [5.64, 5.64, 5.64], "longitudinal_sound_speed_km_per_s": 4.28, "transverse_sound_speed_km_per_s": 2.43, "mean_sound_speed_km_per_s": 2.7, "debye_temperature_K": 285, "minimum_lattice_thermal_conductivity_W_per_m_K": 0.64}, "ground_state": {"method": "r²SCAN", "program": "dft", "energy_above_hull_meV_per_atom": 89, "magnetic_order": "none"}, "notes_on_the_results": {"notes": ["The remaining notes are on the crystal's structure and ground state.", "Another structure of this formula, one from Alexandria in space group P2_1/m, lies 68 meV per atom below the crystal.", "At its size, the gap in r²SCAN is typically 20 to 40% too narrow, by our tests, and can be under half the real one."]}, "run_times": {"this_property": ["r²SCAN relaxation in a fixed cell for the elastic constants, 2 runs (4 atoms, 6×6×6 k-mesh, 3 steps): 6 s each on 4 vCPUs (Intel Xeon)."]}}